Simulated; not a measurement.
{"material": "amorphous SiO₂/largely crystalline HfO₂ with an oxide layer of 75% Ra and 25% Dy", "family": "dipole layers between amorphous silica and largely crystalline hafnia", "design": {"dopant": "Ra", "codopant": "Dy", "share": 25}, "added_cations_1e14_per_cm2": {"Dy": 1.81, "Ra": 5.44}, "method": "Learned potentials made this structure. NEP89 quenched the two films, and PET-MAD relaxed them, and then, with every mass set to 25 u, melted the middle of the stack at 5000 K, held it at 3200 K for 4.5 ps, cooled it to 1400 K in 9 ps and then to 100 K, and relaxed it. r²SCAN in our DFT code at 500 eV (PAW, Γ point, dipole correction) then relaxed it for up to 12 steps, towards 0.12 eV/Å. Atoms tagged 0 stayed where the potentials put them, and those tagged 2 moved as one body. The undoped stacks' and crystalline oxides' values were calculated beforehand in our DFT code, with the same PAW files. A threshold shift is the vacuum step of a blank, which is the same stack with a layer of HfO₂, less this stack's. The learned potential is poor for open 4f shells, so it melted Y in place of Dy, and only the DFT relaxation tells the two apart. There Dy is trivalent, with its 4f electrons held in the core, so their levels are left out of the gap.", "check_against_measurements": "This method missed its check: for six elements, differences between mean shifts were 0.32 V off, where 0.25 was allowed and predicting no change gives 0.44. That supports a large change's direction, and not its size. The other quantities are unchecked. Measured with Dy alone, in other stacks: about −0.25 V from a 1 nm cap, of which an unknown share reached the interface (Van Elshocht et al., Journal of Vacuum Science and Technology B 27, 209, 2009). No measured shift was compared for Ra.", "limits": "There is no silicon channel, gate metal or fixed charge, and the layer was put at the interface by hand. The potentials have no explicit long-range electrostatics. PET-MAD's energies favour large dipoles more than r²SCAN's do, so it probably exaggerates differences between layers. The slab's free faces can set its gap. The melt's height is fixed by an assumed volume for each oxide, which the added thickness mostly repeats.", "note": "This is one small glass. Its step scatters from glass to glass by 0.6 to 1.2 V, depending on the layer, so only the mean of many is a prediction. A state's shares are as our DFT code divides it among the atoms, and another division would give other shares.", "caution": "Some of these results are doubtful; see the notes after them.", "zero_of_the_shifts": "The blank only adds HfO₂ to HfO₂, which should shift nothing, yet its vacuum step lies 0.26 ± 0.05 V from that of the stack with no layer, for an unknown cause. So the zero of these shifts is unsure by about that much, and those from the blank were mostly more negative than the measured ones.", "threshold_shift_of_all_cells_V": {"mean": -1.025, "standard_error": 0.08, "cells": 124, "mean_from_the_stack_with_no_layer": -0.768}, "r2SCAN": {"vacuum_step_hafnia_less_silica_eV": -1.634, "slab_gap_eV": 3.2, "highest_filled_state_shares": {"O": 0.94, "Si": 0.05, "Hf": 0.0, "Ra": 0.01, "Dy": 0.0}, "lowest_empty_state_shares": {"O": 0.37, "Si": 0.0, "Hf": 0.52, "Ra": 0.11, "Dy": 0.0}, "threshold_shift_V": -0.262, "largest_force_left_eV_per_angstrom": 0.077, "dopants": {"Dy": {"effective_coordination_number": 4.76, "oxygen_bond_angstrom": 2.241, "share_of_its_oxygens_on_Si": 0.7, "share_of_its_oxygens_on_Hf": 0.4}, "Ra": {"effective_coordination_number": 6.14, "oxygen_bond_angstrom": 2.796, "share_of_its_oxygens_on_Si": 0.35, "share_of_its_oxygens_on_Hf": 0.73}}, "Si_O_Si_bridges": 43, "oxygens_on_one_Si": 10, "O_O_bonds": 0}, "structure_from_the_learned_potentials": {"cell_angstrom": [10.5, 10.5, 30.0], "elements": "O O O O Si Si O Si Si Si Si O O Si O O O O Si O O O Si O O O Si Si O Si Si Si Si O O O O Si O O O Si O Si O O O O Si O O O O O O Si Si O Si O O O O O Si O O O O Si O O Hf O O O O O O O O O O O O O O Hf O Hf O Hf O O Hf O O O O O Hf Hf O Hf O O O O O Hf O Hf Hf Hf O Hf O Hf O Hf O O O O O O Hf Hf Hf O Hf O O O Hf Hf Hf O O O O Hf Hf O Ra O Dy O O Ra O Dy O Ra O Ra Ra O Ra O O", "tags": "11100110101111110100100100100100010101110111101110000011010011101010010111211112112221122211221212112121222222211222121212121112221211212112111211111111111111111", "positions_angstrom": [[7.612, 3.007, 12.801], [1.941, 8.357, 11.557], [0.961, 4.405, 13.487], [1.158, 9.436, 7.321], [10.282, 9.322, 8.127], [9.03, 6.704, 11.0], [7.443, 1.087, 10.873], [3.871, 9.848, 6.635], [2.029, 3.87, 12.344], [7.702, 5.45, 6.587], [3.923, 0.16, 9.534], [5.577, 5.562, 13.579], [3.18, 6.698, 13.192], [10.343, 5.606, 13.374], [2.546, 0.147, 10.384], [10.219, 1.44, 13.853], [6.388, 6.367, 6.388], [5.11, 1.853, 11.839], [8.786, 3.986, 8.98], [4.925, 8.612, 6.465], [10.351, 4.118, 9.273], [4.45, 1.598, 8.957], [5.206, 7.167, 7.148], [9.781, 2.21, 11.369], [5.641, 7.363, 8.713], [8.546, 9.056, 5.547], [4.762, 6.701, 12.783], [4.771, 2.083, 7.444], [7.656, 3.997, 5.852], [0.926, 5.215, 9.742], [1.164, 9.407, 5.709], [3.706, 4.853, 8.044], [9.131, 0.048, 5.95], [5.038, 4.917, 9.176], [3.899, 6.18, 7.108], [9.388, 5.474, 12.07], [9.299, 10.493, 7.58], [8.196, 2.425, 11.392], [5.179, 8.209, 13.053], [4.731, 10.2, 14.826], [9.624, 7.906, 7.667], [1.329, 9.672, 10.818], [1.714, 2.296, 12.19], [0.326, 1.504, 12.381], [5.161, 10.122, 10.464], [0.422, 7.996, 5.301], [6.529, 10.328, 12.846], [7.464, 6.29, 10.399], [5.914, 6.238, 9.829], [3.931, 3.467, 7.212], [6.352, 2.299, 7.311], [4.395, 0.877, 6.4], [0.125, 0.099, 5.244], [2.744, 9.601, 5.45], [6.926, 8.726, 14.943], [6.012, 0.589, 11.49], [9.46, 7.758, 6.031], [0.528, 10.451, 11.99], [7.792, 2.586, 6.658], [8.871, 6.288, 5.811], [5.016, 6.298, 11.213], [7.873, 3.589, 10.273], [10.401, 6.495, 9.98], [8.246, 1.367, 5.668], [5.822, 9.382, 13.955], [8.867, 2.793, 7.869], [1.656, 4.836, 11.12], [2.251, 5.004, 8.742], [7.91, 5.144, 8.192], [2.021, 7.843, 13.109], [3.472, 9.816, 8.223], [0.232, 9.409, 9.667], [10.262, 5.31, 16.662], [2.219, 7.734, 19.016], [1.369, 9.54, 24.754], [8.883, 6.788, 17.196], [7.642, 4.438, 19.121], [0.476, 3.352, 16.202], [3.043, 1.781, 16.588], [6.612, 6.042, 24.756], [2.108, 9.453, 21.03], [4.528, 6.245, 17.362], [1.684, 7.79, 22.937], [9.427, 9.545, 24.704], [9.423, 6.049, 24.711], [7.383, 0.928, 19.125], [2.335, 5.993, 21.059], [5.464, 0.792, 24.325], [4.214, 4.299, 22.744], [8.056, 6.045, 23.234], [7.1, 9.601, 21.153], [6.222, 7.723, 20.752], [4.214, 0.792, 22.738], [6.939, 4.294, 22.941], [8.709, 6.367, 19.14], [6.938, 0.793, 22.94], [9.96, 7.692, 20.013], [4.17, 6.052, 24.702], [7.697, 6.105, 21.135], [8.333, 4.061, 16.561], [5.468, 4.294, 24.328], [6.261, 1.015, 20.739], [6.938, 7.794, 22.943], [6.512, 4.306, 20.727], [1.687, 0.792, 22.936], [9.466, 0.794, 22.75], [9.426, 2.543, 24.705], [6.613, 9.544, 24.756], [1.684, 4.296, 22.931], [2.802, 9.541, 23.22], [4.171, 9.545, 24.693], [4.048, 2.372, 18.544], [0.992, 1.752, 17.269], [0.221, 0.792, 24.331], [9.465, 4.296, 22.751], [5.463, 7.793, 24.329], [10.368, 5.226, 18.726], [0.222, 4.292, 24.332], [1.352, 6.155, 16.159], [0.219, 7.791, 24.335], [5.734, 2.659, 17.563], [1.368, 6.038, 24.755], [8.068, 1.437, 16.198], [1.368, 2.546, 24.748], [7.197, 7.762, 19.065], [7.64, 2.532, 21.192], [2.858, 10.317, 15.653], [2.804, 6.043, 23.223], [8.054, 9.544, 23.232], [4.171, 2.544, 24.692], [1.269, 7.622, 20.751], [6.612, 2.543, 24.752], [0.913, 0.098, 16.287], [4.711, 0.495, 19.442], [8.056, 2.543, 23.231], [3.172, 9.667, 19.246], [2.803, 2.545, 23.218], [9.862, 2.027, 18.492], [2.156, 1.196, 18.985], [9.466, 7.79, 22.75], [3.114, 4.154, 18.748], [3.665, 6.168, 19.057], [7.79, 2.581, 17.788], [4.213, 7.792, 22.74], [3.122, 4.593, 15.555], [4.591, 8.323, 19.784], [5.534, 3.876, 12.007], [9.402, 5.353, 14.654], [0.624, 7.039, 13.411], [9.4, 9.233, 14.035], [2.164, 9.034, 14.183], [8.911, 2.886, 14.779], [5.221, 5.838, 20.341], [0.6, 3.634, 20.396], [3.502, 9.505, 17.27], [6.297, 9.764, 17.283], [9.66, 10.393, 19.994], [5.174, 2.813, 20.33], [6.722, 6.074, 15.932], [8.953, 8.086, 11.724], [3.54, 4.016, 12.79]]}, "structure_after_r2SCAN": {"cell_angstrom": [10.5, 10.5, 30.0], "elements": "O O O O Si Si O Si Si Si Si O O Si O O O O Si O O O Si O O O Si Si O Si Si Si Si O O O O Si O O O Si O Si O O O O Si O O O O O O Si Si O Si O O O O O Si O O O O Si O O Hf O O O O O O O O O O O O O O Hf O Hf O Hf O O Hf O O O O O Hf Hf O Hf O O O O O Hf O Hf Hf Hf O Hf O Hf O Hf O O O O O O Hf Hf Hf O Hf O O O Hf Hf Hf O O O O Hf Hf O Ra O Dy O O Ra O Dy O Ra O Ra Ra O Ra O O", "tags": "11100110101111110100100100100100010101110111101110000011010011101010010111211112112221122211221212112121222222211222121212121112221211212112111211111111111111111", "positions_angstrom": [[7.494, 3.056, 12.785], [1.816, 8.369, 11.584], [0.89, 4.441, 13.523], [1.158, 9.436, 7.321], [10.282, 9.322, 8.127], [8.974, 6.688, 11.027], [7.358, 1.085, 10.941], [3.871, 9.848, 6.635], [1.954, 3.882, 12.392], [7.702, 5.45, 6.587], [3.88, 0.174, 9.546], [5.439, 5.631, 13.602], [3.027, 6.698, 13.188], [10.225, 5.598, 13.45], [2.483, 0.153, 10.37], [10.058, 1.486, 13.861], [6.388, 6.367, 6.388], [5.012, 1.927, 11.799], [8.786, 3.986, 8.98], [4.925, 8.612, 6.465], [10.354, 4.098, 9.261], [4.45, 1.598, 8.957], [5.206, 7.167, 7.148], [9.691, 2.235, 11.378], [5.641, 7.363, 8.713], [8.546, 9.056, 5.547], [4.615, 6.752, 12.794], [4.771, 2.083, 7.444], [7.656, 3.997, 5.852], [0.914, 5.202, 9.749], [1.164, 9.407, 5.709], [3.706, 4.853, 8.044], [9.131, 0.048, 5.95], [5.006, 4.931, 9.192], [3.899, 6.18, 7.108], [9.309, 5.472, 12.118], [9.299, 10.493, 7.58], [8.104, 2.45, 11.396], [4.974, 8.281, 13.046], [4.491, 10.175, 14.913], [9.624, 7.906, 7.667], [1.255, 9.702, 10.846], [1.612, 2.31, 12.249], [0.215, 1.532, 12.412], [5.086, 10.143, 10.511], [0.422, 7.996, 5.301], [6.334, 10.411, 12.95], [7.395, 6.251, 10.441], [5.859, 6.256, 9.86], [3.931, 3.467, 7.212], [6.352, 2.299, 7.311], [4.395, 0.877, 6.4], [0.125, 0.099, 5.244], [2.744, 9.601, 5.45], [6.705, 8.734, 14.98], [5.903, 0.632, 11.546], [9.46, 7.758, 6.031], [0.438, 10.489, 11.997], [7.792, 2.586, 6.658], [8.871, 6.288, 5.811], [4.915, 6.348, 11.218], [7.836, 3.578, 10.236], [10.351, 6.453, 10.004], [8.246, 1.367, 5.668], [5.614, 9.414, 14.014], [8.867, 2.793, 7.869], [1.635, 4.807, 11.124], [2.251, 5.004, 8.742], [7.91, 5.144, 8.192], [1.856, 7.832, 13.129], [3.472, 9.816, 8.223], [0.195, 9.412, 9.668], [10.033, 5.231, 16.789], [1.828, 7.612, 19.077], [0.779, 9.391, 24.872], [8.669, 6.703, 17.326], [7.25, 4.316, 19.174], [0.17, 3.26, 16.25], [2.706, 1.687, 16.636], [6.021, 5.893, 24.874], [1.669, 9.322, 21.109], [4.241, 6.125, 17.451], [1.093, 7.641, 23.055], [8.836, 9.396, 24.822], [8.833, 5.9, 24.829], [7.056, 0.833, 19.193], [1.851, 5.833, 21.179], [4.874, 0.643, 24.443], [3.624, 4.15, 22.862], [7.466, 5.896, 23.352], [6.685, 9.461, 21.245], [5.825, 7.577, 20.766], [3.623, 0.643, 22.857], [6.349, 4.145, 23.059], [8.374, 6.24, 19.225], [6.348, 0.644, 23.058], [9.541, 7.614, 20.148], [3.579, 5.903, 24.82], [7.242, 5.963, 21.24], [8.037, 4.005, 16.614], [4.877, 4.145, 24.446], [5.891, 0.876, 20.745], [6.347, 7.645, 23.061], [6.119, 4.174, 20.76], [1.096, 0.643, 23.055], [8.876, 0.645, 22.868], [8.835, 2.394, 24.823], [6.022, 9.395, 24.874], [1.094, 4.147, 23.049], [2.211, 9.392, 23.338], [3.58, 9.396, 24.812], [3.73, 2.226, 18.566], [0.64, 1.63, 17.279], [-0.369, 0.643, 24.45], [8.875, 4.147, 22.87], [4.873, 7.644, 24.447], [10.024, 5.09, 18.867], [-0.368, 4.144, 24.45], [1.19, 6.005, 16.421], [-0.371, 7.642, 24.453], [5.413, 2.442, 17.6], [0.778, 5.89, 24.873], [7.85, 1.394, 16.18], [0.778, 2.397, 24.866], [6.797, 7.576, 19.094], [7.171, 2.405, 21.313], [2.594, 10.249, 15.705], [2.214, 5.895, 23.341], [7.464, 9.395, 23.351], [3.581, 2.396, 24.811], [0.871, 7.482, 20.795], [6.022, 2.394, 24.87], [0.606, 0.007, 16.248], [4.332, 0.354, 19.493], [7.466, 2.394, 23.349], [2.771, 9.54, 19.299], [2.213, 2.396, 23.336], [9.522, 1.932, 18.514], [1.782, 1.042, 19.021], [8.876, 7.642, 22.868], [2.776, 4.015, 18.776], [3.288, 6.041, 19.057], [7.527, 2.478, 17.797], [3.623, 7.643, 22.859], [2.957, 4.45, 15.623], [4.191, 8.208, 19.855], [5.447, 3.949, 12.038], [9.282, 5.307, 14.723], [0.462, 7.052, 13.488], [9.222, 9.316, 14.048], [1.971, 9.021, 14.197], [8.703, 2.894, 14.824], [4.792, 5.698, 20.399], [0.47, 3.482, 20.408], [3.155, 9.394, 17.328], [5.971, 9.69, 17.363], [9.324, 10.364, 20.206], [4.771, 2.68, 20.364], [6.488, 6.12, 16.021], [8.892, 8.087, 11.704], [3.461, 3.997, 12.859]]}, "notes_on_the_results": {"known_limit": "Where our DFT code holds a lanthanide's 4f shell in the core, it uses pslibrary's PAW files with an added f projector. That projector was set by agreement with VASP, so a repeat in VASP isn't wholly independent. "}, "run_times": ["melt and quench of 2 cells with the learned potential PET-MAD, 64 runs (161 atoms): 2,037 to 5,938 s each on 4 vCPUs (AMD EPYC, Intel Xeon).", "r²SCAN relaxation in our DFT code, 127 runs (161 atoms): 320 to 2,757 s each on 16 vCPUs (AMD EPYC, Intel Xeon).", "HSE06 single point in our DFT code, 4 runs (161 atoms): 553 to 1,303 s each on 16 vCPUs (AMD EPYC, Intel Xeon)."]}